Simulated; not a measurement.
{"formula": "PdAu2Zn3", "space_group": "P4/mmm", "property": "relaxed structure and formation energy", "method": {"name": "r²SCAN", "program": "dft", "known_error": "On alloys and other crystals with few anions or none in our tests, it missed measured formation enthalpies by 0.05 eV per atom and volumes by 1.5% on average. Its competing phases and elements may have used any of our builds. Put on one zero, their energies agreed within 0.13 meV per atom in nine of ten, but about one magnetic run in fifty ended in another state."}, "notes": ["The values with spin–orbit coupling rest on a further run, with no atom moved. All the others leave it out.", "The hull is built from a list of measured and predicted phases of these elements, in the same method. Most of those were relaxed by a learned potential and then loosely by DFT, which in a few left the potential's cell as it was.", "In our tests the cohesive energies of 22 transition metals missed by 0.4 eV per atom on average, and a compound carries its elements' errors in proportion.", "The states at the Fermi level are averaged over about 0.1 eV.", "A label such as Zn1 counts that element's sites, in the structure's order.", "The formation energy is relative to fcc Pd (ferromagnetic in r²SCAN, unlike the real metal; the moments lower that metal by about 10 meV per Pd atom), fcc Au and hcp Zn.", "Our list of phases has no other structure of this formula, so none was compared."], "values": {"formation_energy_eV_per_atom": -0.345, "energy_above_hull_meV_per_atom": 8, "cohesive_energy_eV_per_atom": 2.91, "band_gap_eV": 0.0, "states_at_fermi_level_per_eV_per_atom": 0.27, "unenhanced_sommerfeld_coefficient_mJ_per_K2_per_mol_of_atoms": 0.64, "density_g_per_cm3": 12.78, "volume_Å3_per_atom": 15.08, "magnetic_order": "none", "formation_energy_with_spin_orbit_eV_per_atom": -0.35, "band_gap_with_spin_orbit_eV": 0.0, "states_at_fermi_level_with_spin_orbit_per_eV_per_atom": 0.28, "dimensions_of_bonding": 3, "is_polar": false, "nearest_neighbours_Å": {"Pd–Zn": 2.62, "Au–Zn": 2.73}, "neighbours": {"Pd": "8 Zn at 2.62 Å, 4 Pd at 3.06 Å and 2 Au at 3.14 Å", "Au": "8 Zn (4 at 2.73 and 4 at 2.74 Å), 4 Au at 3.06 Å and 1 Pd at 3.14 Å", "Zn1": "8 Au at 2.74 Å and 4 Zn at 3.06 Å", "Zn2": "4 Pd at 2.62 Å, 4 Au at 2.73 Å and 5 Zn (1 at 2.96 and 4 at 3.06 Å)"}, "lowest_mixture_of_other_formulas": [{"formula": "AuZn", "space_group": "P2_13", "share_of_atoms": 0.667, "formation_energy_eV_per_atom": -0.232, "structure_is_by_analogy": true}, {"formula": "PdZn", "space_group": "P4/mmm", "share_of_atoms": 0.333, "formation_energy_eV_per_atom": -0.596, "structure_is_from": "the Materials Project"}], "energy_above_that_mixture_meV_per_atom": 8}, "structure": {"cell": {"a": 3.064, "c": 9.638}, "sites": [["Pd", "1a", 0, 0, 0], ["Au", "2g", 0, 0, 0.3255], ["Zn", "1d", 0.5, 0.5, 0.5], ["Zn", "2h", 0.5, 0.5, 0.1538]], "relaxed_in": "r²SCAN", "before_relaxation": {"source": "a calculated one from the Alexandria database", "space_group": "P4/mmm", "cell": {"a": 3.082, "c": 9.892}, "sites": [["Pd", "1a", 0, 0, 0], ["Au", "2g", 0, 0, 0.3266], ["Zn", "1d", 0.5, 0.5, 0.5], ["Zn", "2h", 0.5, 0.5, 0.1544]]}}, "notes_on_the_results": {"notes": ["DFT reaches this structure both by itself and after a learned potential has taken the relaxation's first steps. No distortion of lower symmetry was looked for, except any that an order of spins or orbitals brings, so the crystal may be unstable against one.", "The AuZn in the mixture lies 10 meV per atom below a measured form, which is in space group Pm-3m (COD 1510322).", "The relaxed crystal is itself among the listed phases, one from Alexandria.", "No lower state came from starting with parallel or opposed spins."]}, "run_times": {"relaxation_and_ground_state": ["The learned potential PET-MAD, first guess at the structure, which DFT may not use (6 atoms): 17 s on 4 vCPUs (AMD EPYC).", "r²SCAN single point, 13 runs: from 6 s (6 atoms, 392 k-points, light settings) to 20 s (12 atoms, 200 k-points, spin-polarised, light settings) on 4 vCPUs (AMD EPYC), summing to 2.5 min.", "r²SCAN relaxation, 2 runs (6 atoms, 8 steps): 13 s (144 k-points) and 17 s (392 k-points) on 4 vCPUs (AMD EPYC).", "r²SCAN relaxation (6 atoms, 968 k-points, 15 steps): 19 s on 16 vCPUs (AMD EPYC).", "r²SCAN single point with band energies (6 atoms, 486 k-points, bands at 234 k-points): 17 s on 4 vCPUs (AMD EPYC).", "r²SCAN single point with density of states (6 atoms, 200 k-points, 1,600-point k-mesh for the density of states): 16 s on 4 vCPUs (AMD EPYC).", "r²SCAN+SOC single point with density of states (6 atoms, 200 k-points, 1,600-point k-mesh for the density of states): 12 s on 16 vCPUs (AMD EPYC).", "Together these used 24 vCPU-minutes."]}}